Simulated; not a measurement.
{"material": "Sc4Ru7Ge6", "space_group": "Im-3m (229)", "method": "Plane-wave PAW DFT in our DFT code, on a perfect, fully ordered crystal, which may really be disordered, or stable only at another pressure or temperature. The main method, r²SCAN, relaxed it at 0 K within its space group, and searched its primitive cell for a lower electronic or magnetic state. Its Fermi surface is in r²SCAN, PBEsol, LAK (the meta-GGA of Lebeda, Aschebrock and Kümmel), HSE06 and r²SCAN with spin–orbit coupling, all from that structure and any moments, with no further search. Spin–orbit coupling is left out unless it's named. The interpolated bands were cut into sheets at a row of energies, for a thermal mean at 295 K, and Chambers's formula was summed over the electrons' semiclassical orbits on them, without magnetic breakdown. Except in any section on phonons, the scattering isn't calculated. Every state is assumed to have either the same mean free path λ or the same relaxation time, whose size then cancels from the weak-field Hall coefficient. In r²SCAN, PBEsol, LAK, HSE06 and r²SCAN with spin–orbit coupling the sheets are the program's coarser ones, since the run with the usual ones failed. The Hall tensors for assumed scattering in r²SCAN, PBEsol, LAK, HSE06 and r²SCAN with spin–orbit coupling, at 295 K, and any bands' parts of them, come instead from further runs, in which our own code summed the weak-field limit of Chambers's formula over the sheets' triangles, with no orbits. Those sheets were cut at the usual accuracy. In r²SCAN, LAK and r²SCAN with spin–orbit coupling that sum took a denser row of energies, since its terms change sharply with energy.", "definitions": "The Hall tensor R is that of E = (R B) × J, and is negative for electrons. Its mean is a third of its trace. The Hall density is 1/|eR|, from that mean, and counts the carriers only for a single round pocket. ρλ is the resistivity times an equal path, and its mean is that of the mean conductivity. The Hall mobility is the size of the mean R over the mean resistivity, so in an anisotropic metal it mixes directions. It's left out where the anisotropy is extreme, or puts it above the mobility for every choice of axes. The ballistic conductance is per area of the named plane. x lies along a, y in the plane of a and b, and z at right angles to both.", "tests": "Our tests, as shares of a Hall tensor's largest component (or of 0.5e-10 m³/C, if that is more), for assumed scattering: in the main method, finer meshes and sheets moved about 4,000 metals' tensors at 0 K by a median 0.3%, about one in 100 by over 10%, and the worst by 56%. Our own sum over the triangles stands in for the orbits where the usual sheets failed, where ρλ differs over tenfold between directions, or where the tensors at 0 and 295 K lie very far apart. In PBEsol, VASP with BoltzTraP2 repeated 131 cells of up to 8 atoms within a median 2.5% for equal paths and 5% for equal times, though a tenth were over about 20% off, and the worst 73%. The finer settings moved the mean transverse magnetoresistance at 100 T nm by a median 0.3% of itself and up to 20%, where it's over 0.001%. HSE06's k-mesh is twice as coarse as the others', and neither it nor the phonons' meshes were tested.", "lab_check": "Our Hall coefficients missed their lab check, which was fixed beforehand for equal paths. In 15 nonmagnetic compounds at room temperature, two of them silicides and none an aluminide, the main method's differed from the measured ones by a median 59%, with one sign wrong, and 5 of 14 elements' signs were wrong too. For equal times the compounds' differed by 57%, with no sign wrong. With the phonons' own scattering they differed by 39%, with no sign wrong, in the 14 that gave a value. Most of the measurements are of films or were read off figures, and three doubtful ones were left out. Other studies of three of our worst misses, which we looked for only afterwards, differ from those used by up to tenfold and lie nearer to ours, so these figures may overstate our errors up to twofold.", "series": ["Crystals in Im-3m with 6 Ge, 4 Sc and 1+6 X in the primitive cell: Hall coefficients"], "doubts": ["Some of these results are doubtful; see the notes after them."], "with_the_phonons'_scattering": "Its phonons weren't calculated, so its stability is unchecked too.", "Hall_coefficient_at_295_K_for_assumed_scattering_1e-10_m3_C": {"r²SCAN": {"equal_mean_free_paths": 0.728, "equal_relaxation_times": -6.66}, "PBEsol": {"equal_mean_free_paths": 1.26, "equal_relaxation_times": -4.1}, "LAK": {"equal_mean_free_paths": 0.696, "equal_relaxation_times": -7.46}, "HSE06": {"equal_mean_free_paths": 2.76, "equal_relaxation_times": -4.66}, "r²SCAN with spin–orbit coupling": {"equal_mean_free_paths": 1.26, "equal_relaxation_times": -11.1}}, "its_mean_for_equal_paths": {"sign": "All 5 methods with a value have it positive, though they share that assumption.", "range_across_methods_1e-10_m3_C": 2.06, "as_percent_of_their_mean_size": 150.0, "equal_times_give_the_opposite_sign_in": ["r²SCAN", "PBEsol", "LAK", "HSE06", "r²SCAN with spin–orbit coupling"]}, "by_band_in_r²SCAN_for_equal_paths": {"about": "The bands near the Fermi level, upwards in energy, but for those with next to no part. Two that a screw axis sticks together on a face of the zone count as one.", "bands": [{"percent_of_the_conductivity": 0.0, "part_of_the_mean_Hall_coefficient_1e-10_m3_C": 0.009}, {"percent_of_the_conductivity": 0.4, "part_of_the_mean_Hall_coefficient_1e-10_m3_C": 0.239}, {"percent_of_the_conductivity": 14.3, "part_of_the_mean_Hall_coefficient_1e-10_m3_C": 3.2}, {"percent_of_the_conductivity": 39.7, "part_of_the_mean_Hall_coefficient_1e-10_m3_C": 5.2}, {"percent_of_the_conductivity": 33.1, "part_of_the_mean_Hall_coefficient_1e-10_m3_C": -5.27}, {"percent_of_the_conductivity": 12.5, "part_of_the_mean_Hall_coefficient_1e-10_m3_C": -2.66}]}, "magnetoresistance": {"about": "The rise of the resistivity in a field, in % and to no finer than 0.001, for equal paths. It depends only on the field times the path. A mean is over fields and currents along x, y and z. These values have no lab check.", "transverse_mean": {"r²SCAN": {"100 T nm": 4.3, "1000 T nm": 88.0}, "PBEsol": {"100 T nm": 4.7, "1000 T nm": 90.0}, "LAK": {"100 T nm": 3.9, "1000 T nm": 85.0}, "HSE06": {"100 T nm": 4.4, "1000 T nm": 88.0}, "r²SCAN with spin–orbit coupling": {"100 T nm": 3.0, "1000 T nm": 81.0}}, "longitudinal_mean": {"r²SCAN": {"100 T nm": 2.4, "1000 T nm": 25.0}, "PBEsol": {"100 T nm": 2.7, "1000 T nm": 27.0}, "LAK": {"100 T nm": 2.2, "1000 T nm": 24.0}, "HSE06": {"100 T nm": 2.6, "1000 T nm": 23.0}, "r²SCAN with spin–orbit coupling": {"100 T nm": 1.7, "1000 T nm": 21.0}}}, "Fermi_surface": {"r²SCAN": {"rho_lambda_1e-16_ohm_m2": 24.4, "mean_speed_1e5_m_s": 2.48, "ballistic_conductance_1e15_S_m2": {"(001)": 0.304, "(110)": 0.308, "(111)": 0.31}}, "PBEsol": {"rho_lambda_1e-16_ohm_m2": 23.5, "mean_speed_1e5_m_s": 2.29, "ballistic_conductance_1e15_S_m2": {"(001)": 0.316, "(110)": 0.318, "(111)": 0.322}}, "LAK": {"rho_lambda_1e-16_ohm_m2": 24.5, "mean_speed_1e5_m_s": 2.58, "ballistic_conductance_1e15_S_m2": {"(001)": 0.303, "(110)": 0.307, "(111)": 0.307}}, "HSE06": {"rho_lambda_1e-16_ohm_m2": 27.9, "mean_speed_1e5_m_s": 3.26, "ballistic_conductance_1e15_S_m2": {"(001)": 0.261, "(110)": 0.272, "(111)": 0.271}}, "r²SCAN with spin–orbit coupling": {"rho_lambda_1e-16_ohm_m2": 28.6, "mean_speed_1e5_m_s": 2.25, "ballistic_conductance_1e15_S_m2": {"(001)": 0.258, "(110)": 0.263, "(111)": 0.265}}}, "at_0_K": {"Hall_coefficient_1e-10_m3_C": {"r²SCAN": {"equal_mean_free_paths": -2.08, "equal_relaxation_times": -9.05}}, "largest_change_of_a_component_with_finer_meshes_and_sheets_in_r²SCAN": {"equal_mean_free_paths": {"1e-10_m3_C": 0.003, "percent_of_the_largest_component": 0.1}, "equal_relaxation_times": {"1e-10_m3_C": 0.011, "percent_of_the_largest_component": 0.1}}}, "copper_calculated_likewise": {"Hall_coefficient_at_295_K_1e-10_m3_C": {"with_the_phonons'_scattering": {"r²SCAN": -0.399, "PBEsol": -0.389, "RPBE": -0.477}, "equal_mean_free_paths": {"r²SCAN": -0.357, "PBEsol": -0.358, "LAK": -0.35, "HSE06": -0.375}, "equal_relaxation_times": {"r²SCAN": -0.452, "PBEsol": -0.453, "LAK": -0.444, "HSE06": -0.472}}, "transverse_magnetoresistance_at_100_T_nm_percent": {"r²SCAN": 0.027, "PBEsol": 0.027, "LAK": 0.027, "HSE06": 0.028}}, "structure_in_r²SCAN": {"conventional_cell": {"lengths_A": [8.1102, 8.1102, 8.1102], "angles_deg": [90.0, 90.0, 90.0]}, "primitive_vectors_A": [[-4.0551, 4.0551, 4.0551], [4.0551, -4.0551, 4.0551], [4.0551, 4.0551, -4.0551]], "fractional_sites": [["Sc", 0.5, 0.5, 0.5], ["Sc", 0.0, 0.0, 0.5], ["Sc", 0.0, 0.5, 0.0], ["Sc", 0.5, 0.0, 0.0], ["Ru", 0.0, 0.0, 0.0], ["Ru", 0.5, 0.75, 0.25], ["Ru", 0.5, 0.25, 0.75], ["Ru", 0.25, 0.5, 0.75], ["Ru", 0.75, 0.5, 0.25], ["Ru", 0.75, 0.25, 0.5], ["Ru", 0.25, 0.75, 0.5], ["Ge", 0.0, 0.3104, 0.3104], ["Ge", 0.0, 0.6896, 0.6896], ["Ge", 0.3104, 0.0, 0.3104], ["Ge", 0.6896, 0.0, 0.6896], ["Ge", 0.3104, 0.3104, 0.0], ["Ge", 0.6896, 0.6896, 0.0]]}, "notes_on_the_results": {"doubts": ["In HSE06 the program warned of a possible lower state, with a gap or unpaired spins, though true metals can get that warning too. None was searched for.", "The mean Hall coefficient's sign depends on the scattering: r²SCAN's for equal paths is the opposite of that for equal times, and so may be wrong.", "In r²SCAN its bands' parts of the mean Hall coefficient for equal paths nearly cancel, so unequal scattering could change even its sign."]}, "run_times": ["r²SCAN relaxation of the crystal, with a search for lower electronic states, in our DFT code (17 atoms): 126 s on 32 vCPUs (AMD EPYC 9755).", "r²SCAN Fermi sheets at 295 K, with their orbits in a magnetic field, in our DFT code, in which at least one calculation stopped for want of memory: 189 s on 16 vCPUs (Intel Xeon).", "r²SCAN Fermi sheets at 295 K, with their orbits in a magnetic field, in our DFT code (17 atoms): 397 s on 16 vCPUs (Intel Xeon).", "r²SCAN Fermi sheets at 0 K, with their orbits in a magnetic field, in our DFT code, 2 runs (17 atoms): 32 to 58 s each on 16 vCPUs (AMD EPYC).", "PBEsol Fermi sheets at 295 K, with their orbits in a magnetic field, in our DFT code, in which at least one calculation stopped for want of memory: 58 s on 16 vCPUs (Intel Xeon).", "PBEsol Fermi sheets at 295 K, with their orbits in a magnetic field, in our DFT code (17 atoms): 87 s on 16 vCPUs (AMD EPYC).", "LAK Fermi sheets at 295 K, with their orbits in a magnetic field, in our DFT code, in which at least one calculation stopped for want of memory: 102 s on 16 vCPUs (Intel Xeon).", "LAK Fermi sheets at 295 K, with their orbits in a magnetic field, in our DFT code (17 atoms): 168 s on 16 vCPUs (Intel Xeon).", "HSE06 Fermi sheets at 295 K, with their orbits in a magnetic field, in our DFT code, in which at least one calculation stopped for want of memory: 114 s on 16 vCPUs (AMD EPYC).", "HSE06 Fermi sheets at 295 K, with their orbits in a magnetic field, in our DFT code (17 atoms): 161 s on 16 vCPUs (AMD EPYC 9755).", "r²SCAN with spin–orbit coupling Fermi sheets at 295 K, with their orbits in a magnetic field, in our DFT code, in which at least one calculation stopped for want of memory: 456 s on 16 vCPUs (Intel Xeon).", "r²SCAN with spin–orbit coupling Fermi sheets at 295 K, with their orbits in a magnetic field, in our DFT code (17 atoms): 69 s on 16 vCPUs (AMD EPYC).", "r²SCAN Fermi sheets at 295 K, for the sum over their triangles, in our DFT code, 2 runs (17 atoms): 403 to 945 s each on 16 vCPUs (AMD EPYC, Intel Xeon).", "PBEsol Fermi sheets at 295 K, for the sum over their triangles, in our DFT code (17 atoms): 615 s on 16 vCPUs (Intel Xeon).", "LAK Fermi sheets at 295 K, for the sum over their triangles, in our DFT code, 2 runs (17 atoms): 338 to 1,304 s each on 16 vCPUs (AMD EPYC, Intel Xeon).", "HSE06 Fermi sheets at 295 K, for the sum over their triangles, in our DFT code (17 atoms): 1,776 s on 16 vCPUs (Intel Xeon).", "r²SCAN with spin–orbit coupling Fermi sheets at 295 K, for the sum over their triangles, in our DFT code, in which at least one calculation stopped for want of memory, 2 runs: 107 to 112 s each on 16 vCPUs (AMD EPYC, Intel Xeon).", "r²SCAN with spin–orbit coupling Fermi sheets at 295 K, for the sum over their triangles, in our DFT code, 2 runs (17 atoms): 678 to 1,821 s each on 32 vCPUs (Intel Xeon)."]}